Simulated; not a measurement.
{"formula": "La2AlVO6", "space_group": "P2_1/c", "property": "lattice thermal conductivity", "of": {"temperature_K": 600}, "method": {"name": "the phonons' Boltzmann equation with three-phonon, four-phonon and isotope scattering but none by spins, and wave-like tunnelling between branches, on forces from r²SCAN+U", "program": "The DFT code, phono3py 4.13 and FourPhonon 1.3, with our own scripts for the force constants", "known_error": "Our test against measurement left out runs that failed such a check."}, "notes": ["The crystal is taken as perfectly ordered, and any mixing of its elements on one kind of site, as in a solid solution, would usually lower the conductivity, and greatly if their masses differ widely.", "The forces are those of the antiferromagnetic state that was calculated, at 0 K. Heat that the spins carry is left out, and so is their scattering of phonons. That scattering would lower the lattice's part, above all where the spins are disordered. In our test at 300 K, MnF₂, MnO and MnTe, and NiO and Fe₂O₃ with a U, came out at 0.7 to 1.4 times their measured conductivities, but Cr₂O₃ at 3.4 times.", "An element's sites are numbered in the order in which the structure lists them.", "Wavevectors q are in the reciprocal axes of the conventional cell.", "The remaining notes are on the crystal's structure and ground state.", "In our tests on oxides, the gap in r²SCAN with a U missed measured ones by 0.5 eV on average, and was about as often too wide as too narrow.", "r²SCAN+U can choose the wrong magnetic order, or give one to a crystal that really has none."], "caution": "Some of these results are doubtful; see the notes after them.", "values": {"conductivity_W_per_m_K": null}, "structure": {"cell": {"a": 5.454, "b": 5.414, "c": 9.53, "beta": 124.85}, "sites": [["La", "4e", 0.2469, 0.0123, 0.7497], ["Al", "2a", 0, 0, 0], ["V", "2d", 0.5, 0, 0.5], ["O", "4e", 0.1974, 0.2394, 0.4672], ["O", "4e", 0.2266, 0.7302, 0.4669], ["O", "4e", 0.3028, 0.0043, 0.2398]], "relaxed_in": "r²SCAN+U (U = 1 eV on V)", "starting_structure": "a calculated one from the Alexandria database"}, "ground_state": {"method": "r²SCAN+U", "program": "dft", "energy_above_hull_meV_per_atom": 9, "magnetic_order": "antiferromagnetic"}, "notes_on_the_results": {"notes": ["Those differ slightly, which adds to the error of any difference between the runs, and can by itself fail a check.", "The conductivity isn't settled, since the fitted force constants miss the cubic forces by 33.5%, where the limit is 25%. That is a failure of the fit, which in a magnet or a metal can come of the electrons changing their state as the atoms move.", "The solution itself came to 2.90 W/(m K), as a mean over directions. That and the figures below may be far off, and count as no values. The force constants were fitted to the forces in 70 randomly displaced supercells, with Born charges found by perturbation theory with PBEsol+U, on the crystal as relaxed in that, with a U of 2.4 eV on V.", "By direction, the solution came to 3.08 W/(m K) along a, 3.25 along b and 2.53 along c, and its principal values are 2.37, 3.09 and 3.25. The lowest lies 7° from the normal to a and b.", "The heat capacity is 3.34 MJ/(m³ K). In displacements as large as classical thermal motion's, the cubic forces are 19% of the harmonic ones. The strongest bonds set that figure, which says little of a loosely held atom. Over all the modes, most of which carry little heat, the phonons' widths are on average 5.1% of their frequencies. Four-phonon collisions make 9% of the scattering of those that carry the heat.", "Half of the heat is carried by phonons below 86 cm⁻¹, and nine tenths below 446, in a spectrum that reaches 750. Half is carried by free paths of over 5.3 nm, in modes that hold 1.6% of the heat capacity. Half is carried by phonons that are faster than 2.8 km/s, and half by those that live longer than 2.1 ps. These medians follow whichever modes still carry the heat, so more scattering can raise them.", "By frequency, in steps of 100 cm⁻¹ from zero, the shares of the heat are 57, 11, 12, 7, 7 and 5%, with 2% above 600. By branch, counted from the lowest at each wavevector, the first 6 carry 20, 22, 5, 6, 5 and 2%, and the other 54 together 40%.", "These are the 8 modes with the largest shares of the heat on this mesh of 405 wavevectors, each with its number of equivalent wavevectors, its frequency, speed and lifetime, and their joint share: branch 2 at q = (0, 1/9, 0), ×2, 26 cm⁻¹, 3.8 km/s, 20 ps, 2.1%; branch 2 at q = (0, 1/9, 1/5), ×4, 42 cm⁻¹, 3.7 km/s, 10 ps, 1.9%; branch 2 at q = (0, 0, 1/5), ×2, 32 cm⁻¹, 3.7 km/s, 16 ps, 1.8%; branch 2 at q = (1/9, 0, −1/5), ×2, 26 cm⁻¹, 3.7 km/s, 16 ps, 1.8%; branch 1 at q = (1/9, 1/9, −1/5), ×4, 35 cm⁻¹, 3.5 km/s, 9.5 ps, 1.6%; branch 2 at q = (1/9, 1/9, −1/5), ×4, 41 cm⁻¹, 3.7 km/s, 8.5 ps, 1.6%; branch 4 at q = (1/9, 1/9, 0), ×4, 73 cm⁻¹, 5.6 km/s, 3.4 ps, 1.5%; branch 1 at q = (1/9, 1/9, 0), ×4, 35 cm⁻¹, 3.3 km/s, 9.2 ps, 1.4%. The modes nearest Γ also stand for the longer waves that the mesh misses, so their shares, and those of the lowest frequencies, depend on the mesh.", "It would be 7% higher without four-phonon scattering, the same with one isotope of each element, and 1% lower by relaxation times, which treat every collision as resisting the flow. Tunnelling between modes gives 31% of it, or 0.90 W/(m K), which is left out of the shares of the heat above. Our own correction for the longest sound waves, which phono3py's mesh samples poorly, gives 8% of the conductivity. In grains of 100 nm, whose walls scatter every phonon, it is 2.67 W/(m K), or 92% as much. That includes 0.90 W/(m K) of tunnelling, which was calculated again with the walls' scattering added to the modes' widths. Of the heat in those grains, tunnelling aside, half is carried below 97 cm⁻¹ and nine tenths below 462, and the lowest three branches carry 41%. With tunnelling, the conductivity within such a grain is 2.81 W/(m K) along a, 3.00 along b and 2.34 along c. Tunnelling isn't calculated again for the mean values without four-phonon scattering and with one isotope of each element, but is held at 0.90 W/(m K).", "By the fitted force constants, the lowest optical mode at Γ is 47 cm⁻¹, moving the atoms mostly along b, with 71% of its kinetic energy on La and 29% on O (14% on O1 and 14% on O2); and the lowest mode of the waves that double the cell, at q = (0, 0, 1/2), is 50 cm⁻¹, moving the atoms mostly along b, with 73% of its kinetic energy on La and 24% on O (12% on O2 and 12% on O1). A mode can be low because its atoms are heavy, so these shares needn't show which atom is held most loosely.", "At 600 K its phonons are strongly damped. Heat then also shifts their frequencies, which is left out, and can change the value by a third or more.", "A separate calculation of its harmonic spectrum, by frozen waves, found no imaginary mode at its own wavevectors."]}, "run_times": {"this_property": ["Drawing of randomly displaced supercells: 3 s on 4 vCPUs (AMD EPYC).", "r²SCAN+U single point, 72 runs (spin-polarised): from 43 s (60 atoms, 12 k-points) to 9.6 min (80 atoms, 12 k-points) on 16 vCPUs (AMD EPYC), summing to 3.5 h.", "r²SCAN+U single point, with its SCF unconverged, 2 runs (80 atoms, 12 k-points, spin-polarised): 12 min each on 16 vCPUs (AMD EPYC).", "r²SCAN+U single point, 2 runs (80 atoms, 12 k-points, spin-polarised): 15 to 30 min each on 32 vCPUs (Intel Xeon).", "PBEsol+U single point, 4 runs (20 atoms, spin-polarised): from 11 s (24 k-points, light settings) to 24 s (36 k-points) on 4 vCPUs (AMD EPYC), summing to 66 s.", "PBEsol+U single point (20 atoms, 200 k-points, spin-polarised): 36 s on 16 vCPUs (AMD EPYC).", "PBEsol+U search for the lowest filling of the orbitals, 2 runs (20 atoms, 12 k-points, spin-polarised, light settings): 14 to 75 s each on 4 vCPUs (AMD EPYC).", "PBEsol+U relaxation (20 atoms, 36 k-points, spin-polarised, 10 steps): 34 s on 16 vCPUs (AMD EPYC).", "PBEsol+U single point with band energies, 2 runs (20 atoms, 200 k-points, spin-polarised): 25 s (bands at 14 k-points) and 42 s (bands at 152 k-points) on 16 vCPUs (AMD EPYC).", "PBEsol+U DFPT permittivity and Born charges with their ground state (20 atoms, 96 k-points, further k-points of its own for the field's response, spin-polarised): 3.8 min on 16 vCPUs (AMD EPYC).", "phono3py and FourPhonon, phonon Boltzmann transport with three-phonon scattering and randomly sampled four-phonon processes, after a fit of force constants to given forces (20 atoms, 405 three-phonon q-points): 7.2 min on 16 vCPUs (AMD EPYC).", "Together these used 89 vCPU-hours."]}}